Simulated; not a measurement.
{"formula": "KNa2Sb", "space_group": "Fm-3m", "property": "orbital make-up of the electronic states", "method": {"name": "r²SCAN+rVV10, with Löwdin's projections of the states", "program": "our DFT code", "known_error": "In our tests on 61 crystals, our DFT code and VASP agreed within 0.05 eV on a centre and 1 point on a share nine times in ten, but another choice of orbitals often changes a share by 10 to 60% of itself, and typically moves a centre by 0.1 eV, or by 0.3 for an early metal's d and 0.7 for a metal's p."}, "notes": ["Our DFT code projects the states on free atoms' orbitals, made orthogonal by Löwdin's method, and our own script averages over energy, so counts and shares are approximate.", "A shell's centre is the mean energy of the middle 80% of its filled states, over all its element's atoms, and its marks are the means around their 10% and 90% points. Its count includes its share of the bonds, so a formally empty shell has one too.", "Energies are from the valence-band top, and states are counted down to −17 eV. A shell may have gaps between its marks, so its centre is a mean and needn't be a level. Weight in a distant band can pull a mark far out, and the centre too.", "The shares of the highest filled and the lowest empty state are means over any states that are degenerate with them. Those within 0.3 eV can differ, since a flatter band nearby can outweigh that state.", "These states are calculated without spin–orbit coupling, which would split Sb 5p.", "The remaining notes are on the crystal's structure and ground state.", "The gap in r²SCAN+rVV10 is typically 20 to 30% too narrow, by our tests.", "With spin–orbit coupling a gap in r²SCAN+rVV10 is usually too narrow, so it needn't be nearer the real one than the gap without."], "caution": "Some of these results are doubtful; see the notes after them.", "values": {"filled_shells": {"K 3p": {"electrons_per_atom": 6.0, "centre_eV": -15.05, "lower_mark_eV": -15.1, "upper_mark_eV": -15.0}, "Sb 5s": {"electrons_per_atom": 1.7, "centre_eV": -7.86, "lower_mark_eV": -8.0, "upper_mark_eV": -7.3}, "Sb 5p": {"electrons_per_atom": 4.8, "centre_eV": -0.99, "lower_mark_eV": -1.9, "upper_mark_eV": -0.4}}, "shares_within_0.3_eV_of_the_valence_band_top_percent": {"Sb 5p": 95, "the rest": 4}, "shares_within_0.3_eV_of_the_conduction_band_bottom_percent": {"Sb 5s": 35, "Sb 5p": 9, "the rest": 56}, "shares_of_the_highest_filled_state_percent": {"Sb 5p": 98, "the rest": 2}, "shares_of_the_lowest_empty_state_percent": {"Sb 5s": 40, "the rest": 60}}, "structure": {"cell": {"a": 7.669}, "sites": [["K", "4a", 0, 0, 0], ["Na", "8c", 0.25, 0.25, 0.25], ["Sb", "4b", 0.5, 0.5, 0.5]], "relaxed_in": "r²SCAN+rVV10", "starting_structure": "a calculated one from the Materials Project"}, "ground_state": {"method": "r²SCAN+rVV10", "program": "our DFT code", "energy_above_hull_meV_per_atom": 0, "magnetic_order": "none"}, "notes_on_the_results": {"notes": ["The highest energy at which K 3p holds most of the states is −15.03 eV, and the next band begins 6.75 eV above that.", "The rest of the states lies in shells that aren't named, such as most elements' outer s, or in no orbital, as between the atoms. At the conduction-band bottom it is so large that the named shells are a poor description. Most metals' empty p shells aren't projected on, so their neighbours' counts and shares take in part of that weight."]}, "run_times": {"this_property": ["Our DFT code, r²SCAN+rVV10 single point with density of states (4 atoms, 6×6×6 k-mesh, 13×13×13 k-mesh for the density of states): 9 s on 4 vCPUs (AMD EPYC)."]}}